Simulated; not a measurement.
{"formula": "Mn3Pt", "space_group": "P-4m2", "property": "plasma frequency and Fermi velocity", "method": {"name": "r²SCAN", "program": "The DFT code and BoltzTraP2 26.3.1", "known_error": "In our tests on 28 metals, its plasma frequencies missed the measured ones by 13% in the median and were mostly too high, most of all in the magnets Fe and FeSn, at 1.7 and 2.6 times the measured."}, "notes": ["BoltzTraP2 interpolated the bands from 175 irreducible k-points. The sums over the Fermi surface are at 300 K, without spin–orbit coupling. The plasma frequency is Drude's, unscreened. All electrons are taken to have one mean free path λ, which isn't calculated. Correlations that make electrons heavier are left out.", "These are the figures of the magnetic order that is given, and can change much with that order.", "The remaining notes are on the crystal's structure and ground state.", "r²SCAN can give a metal moments that are too large, or that the real one lacks, and can choose the wrong order.", "r²SCAN's large moments on Mn made several metals' volumes over 5% too large in our tests."], "caution": "The crystal's structure or ground state is in some doubt; see the notes after the results.", "structure": {"cell": {"a": 3.807, "c": 4.023}, "sites": [["Mn", "1a", 0, 0, 0], ["Mn", "2g", 0, 0.5, 0.4818], ["Pt", "1b", 0.5, 0.5, 0]], "relaxed_in": "r²SCAN", "starting_structure": "a measured one from the Crystallography Open Database"}, "values": {"plasma_frequency_eV": 3.81, "rms_fermi_velocity_1e5_m_per_s": 3.69, "resistivity_times_mean_free_path_1e-16_ohm_m2": 13.9, "lowest_plasma_frequency_eV": 3.44, "highest_plasma_frequency_eV": 3.98, "resistivity_times_mean_free_path_along_best_axis_1e-16_ohm_m2": 13.2, "resistivity_times_mean_free_path_along_worst_axis_1e-16_ohm_m2": 15.3}, "ground_state": {"method": "r²SCAN", "program": "dft", "energy_above_hull_meV_per_atom": 0, "magnetic_order": "antiferromagnetic"}, "notes_on_the_results": {"notes": ["The plasma frequency is 3.98 eV in the ab plane and 3.44 along c, with a root mean square of 3.81.", "The resistivity times λ is 13.2 × 10⁻¹⁶ Ω m² in the ab plane and 15.3 along c, with a harmonic mean of 13.9.", "The remaining notes are on the crystal's structure and ground state.", "The crystal's relaxation began in space group Pm-3m with 4 atoms in the primitive cell, and didn't keep that symmetry.", "Learned potentials relaxed some other structures of this formula and put them higher, and DFT didn't calculate them, so one may still be lower."]}, "run_times": {"this_property": ["r²SCAN single point with band energies, 3 runs (8 atoms, 726 k-points, spin-polarised): from 16 s (bands at 72 k-points) to 50 s (bands at 175 k-points) on 16 vCPUs (AMD EPYC), summing to 93 s.", "BoltzTraP2, band interpolation and Boltzmann transport, 2 runs (8 atoms, 10 bands): 8 s (72 irreducible k-points) and 9 s (175 irreducible k-points) on 4 vCPUs (AMD EPYC).", "Together these used 26 vCPU-minutes."]}}